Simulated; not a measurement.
{"formula": "BaGa2O4", "space_group": "C2", "property": "spin–orbit splittings at the band edges", "method": {"name": "r²SCAN with spin–orbit coupling", "program": "dft", "known_error": "In our tests on 11 semiconductors with no atom heavier than tellurium, r²SCAN's split-off energies were typically 5% under the measured ones (in Carrier and Wei, arXiv:cond-mat/0403409), while its gaps are usually too narrow, and its spin splittings have had only one test against measurement (Sakano et al., arXiv:1205.3005)."}, "notes": ["The bands, and so the gap, were made self-consistent with spin–orbit coupling, with no atom moved.", "Coordinates of k are in the reciprocal axes of the conventional cell.", "The remaining notes are on the crystal's structure and ground state.", "The gap in r²SCAN is typically 20 to 30% too narrow, by our tests."], "structure": {"cell": {"a": 5.501, "b": 10.366, "c": 8.57, "beta": 95.6}, "sites": [["Ba", "2a", 0, 0, 0], ["Ba", "2b", 0, 0.0782, 0.5], ["Ga", "4c", -0.0052, 0.7412, 0.3113], ["Ga", "4c", 0.0647, 0.319, 0.1838], ["O", "2a", 0, 0.4062, 0], ["O", "2b", 0, 0.6568, 0.5], ["O", "4c", 0.166, 0.9026, 0.7097], ["O", "4c", 0.1878, 0.2616, 0.7172], ["O", "4c", 0.2499, 0.6655, 0.8245]], "relaxed_in": "r²SCAN", "starting_structure": "a calculated one from the Alexandria database"}, "values": {"r²SCAN_gap_without_the_coupling_eV": 3.68, "r²SCAN_gap_with_the_coupling_eV": 3.67, "valence_top_at": "near k = (0.06, 0.02, 0.04)", "conduction_bottom_at": "Γ", "valence_spin_splitting_meV": 23, "valence_spin_splitting_coefficient_α_eV_Å": 0.17, "conduction_spin_splitting_meV": 0, "conduction_spin_splitting_coefficient_α_eV_Å": "under 0.05"}, "ground_state": {"method": "r²SCAN", "program": "dft", "energy_above_hull_meV_per_atom": 129, "magnetic_order": "none"}, "notes_on_the_results": {"notes": ["Without the coupling, neither edge is a threefold level that lies clear of the other bands, so no split-off energy is given.", "Spins at the valence edge: the band's two branches lie 23 meV apart. The edge lies 0.082 Å⁻¹ from Γ, where time reversal makes them meet, and 5.5 meV higher than the band there. Near Γ they part by 2αk, with a linear coefficient α of 0.17 eV Å along [2 0 1] and next to nothing across it. The spins keep mostly to one axis, roughly along [3 0 −1]. Their component along it makes up 100% of their squared length, with each direction of k weighted by its splitting squared. Rashba's pattern makes up 39% of the spins' squared length, with the same weights.", "Spins at the conduction edge: the band's two branches lie within 1 meV of each other. Near Γ they have no splitting that is linear in k, or one with a coefficient under 0.05 eV Å.", "The remaining notes are on the crystal's structure and ground state.", "The crystal lies 129 meV per atom above another structure of this formula, one built by analogy with a form of BaFe₂O₄, in space group Cmc2_1."]}, "run_times": {"this_property": ["r²SCAN+SOC single point with band energies (14 atoms, 45 k-points, with a search for the band edges over many further k-points): 49 s on 16 vCPUs (AMD EPYC)."]}}